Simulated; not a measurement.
{"formula": "LiHP2O6", "space_group": "C2/c", "property": "spin–orbit splittings at the band edges", "method": {"name": "r²SCAN with spin–orbit coupling", "program": "dft", "known_error": "In our tests on 11 semiconductors with no atom heavier than tellurium, r²SCAN's split-off energies were typically 5% under the measured ones (in Carrier and Wei, arXiv:cond-mat/0403409), while its gaps are usually too narrow, and its spin splittings have had only one test against measurement (Sakano et al., arXiv:1205.3005)."}, "notes": ["The bands, and so the gap, were made self-consistent with spin–orbit coupling, with no atom moved.", "The crystal has an inversion, which with time reversal keeps every level twofold, so no band's spins are split.", "Coordinates of k are in the reciprocal axes of the conventional cell.", "The remaining notes are on the crystal's structure and ground state.", "The gap in r²SCAN is typically 20 to 30% too narrow, by our tests."], "values": {"r²SCAN_gap_without_the_coupling_eV": 6.57, "r²SCAN_gap_with_the_coupling_eV": 6.57, "valence_top_at": "near k = (0.17, 0, 0.37)", "conduction_bottom_at": "Γ", "valence_spin_splitting_meV": 0, "valence_spin_splitting_coefficient_α_eV_Å": 0, "conduction_spin_splitting_meV": 0, "conduction_spin_splitting_coefficient_α_eV_Å": 0}, "structure": {"cell": {"a": 10.274, "b": 10.514, "c": 4.658, "beta": 109.93}, "sites": [["Li", "4e", 0, 0.198, 0.25], ["H", "4e", 0, 0.6795, 0.25], ["P", "8f", 0.195, 0.4126, 0.6493], ["O", "8f", 0.0809, 0.3162, 0.617], ["O", "8f", 0.1608, 0.1284, 0.2114], ["O", "8f", 0.1601, 0.4636, 0.3079]], "relaxed_in": "r²SCAN", "starting_structure": "a calculated one from the Alexandria database"}, "ground_state": {"method": "r²SCAN", "program": "dft", "energy_above_hull_meV_per_atom": 18, "magnetic_order": "none"}, "notes_on_the_results": {"notes": ["Without the coupling, neither edge is a threefold level that lies clear of the other bands, so no split-off energy is given."]}, "run_times": {"this_property": ["r²SCAN+SOC single point with band energies (20 atoms, 36 k-points, with a search for the band edges over many further k-points): 14 s on 16 vCPUs (AMD EPYC)."]}}